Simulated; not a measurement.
{"formula": "CoTa2O6", "space_group": "P4_2/mnm", "property": "Bader charges", "method": {"name": "r²SCAN+U (U = 2.3 eV on Co), with Bader's analysis of the density", "program": "our DFT code", "known_error": "In our tests on over 100 crystals, our DFT code's and VASP's mean charges of an element differed by 0.01 e in the median, and by about 0.3 e at most, in perchlorates, where our DFT code's match a calculation with all the electrons."}, "notes": ["A Bader charge is not an oxidation state: in a salt it's usually smaller, and in an alloy it also counts how the atoms share the space.", "Our own script averages the atoms' charges, and gives any maximum of the density on a bond between two like atoms of a non-metal or metalloid to those atoms.", "The values leave out spin–orbit coupling.", "The remaining notes are on the crystal's structure and ground state.", "In our tests on oxides, the gap in r²SCAN with a U missed measured ones by 0.5 eV on average, and was about as often too wide as too narrow.", "r²SCAN+U can choose the wrong magnetic order, or give one to a crystal that really has none."], "structure": {"cell": {"a": 4.749, "c": 9.162}, "sites": [["Co", "2a", 0, 0, 0], ["Ta", "4e", 0, 0, 0.331], ["O", "4f", 0.3113, 0.3113, 0], ["O", "8j", 0.2954, 0.2954, 0.3231]], "relaxed_in": "r²SCAN+U (U = 2.3 eV on Co)", "starting_structure": "a measured one from the Crystallography Open Database"}, "values": {"mean_charges_e": {"Co": 1.47, "Ta": 3.06, "O": -1.27}, "mean_basin_volumes_Å3": {"Co": 9.2, "Ta": 8.9, "O": 12.7}}, "ground_state": {"method": "r²SCAN+U", "program": "our DFT code", "energy_above_hull_meV_per_atom": 0, "magnetic_order": "antiferromagnetic"}, "run_times": {"this_property": ["Our DFT code, r²SCAN+U single point with Bader charges (36 atoms, 96 k-points, spin-polarised): 90 s on 16 vCPUs (Intel Xeon)."]}}